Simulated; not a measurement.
{"formula": "Ba2Cu2CoAmO7", "space_group": "Pmm2", "property": "magnetic ground state among collinear orders", "method": {"name": "r²SCAN+U (U = 3 eV on Cu and 2.3 eV on Co)", "program": "dft", "known_error": "On oxides and halides with a U in our tests, it told rightly whether a magnet has a net moment or is an antiferromagnet in 158 of 184, missed measured ordered moments by 0.3 μB on average, and gave an order to 10 of 11 that really have none. Its competing phases and elements may have used any of our builds. Put on one zero, their energies agreed within 0.13 meV per atom in nine of ten, but about one magnetic run in fifty ended in another state."}, "notes": ["The moments are spins alone, and a site's is that within a sphere whose radius is about 0.4 of its atom's shortest bond.", "A label such as O4 counts that element's sites, in the structure's order.", "The values with spin–orbit coupling rest on a further run, with no atom moved and the spins started along c. All the others leave it out.", "Nearly all the compounds of Am from which the hull is built are copies of like elements' compounds, so a missing competing phase is likelier than usual.", "A partly filled 5f shell has several states in r²SCAN, and a calculation can end in one that is up to 0.1 eV per atom above the lowest, with another gap and another ranking of the magnetic orders. An order of the 5f electrons can distort a crystal far more here than it really does: in our tests it strained a cubic one by 3.5%. In our tests against measurement, r²SCAN bound trivalent americium too weakly, by about 0.8 eV for each Am atom, and tetravalent by 0.4. So it can make americium divalent where it really isn't.", "The moments on americium are the spins alone, without the orbital moment. In trivalent americium, the usual kind, the orbital moment cancels the spin, so americium may really have no moment.", "The fillings of the 5f orbitals in these states weren't compared, so some of the difference between them may not be a coupling of the spins.", "r²SCAN puts the filled 5f levels of americium too high and the empty ones too low, which can close a gap."], "caution": "Some of these results are doubtful; see the notes after them.", "structure": {"cell": {"a": 3.92, "b": 11.684, "c": 3.868}, "sites": [["Ba", "2g", 0, 0.1814, 0], ["Cu", "2h", 0.5, 0.3523, 0.4993], ["Co", "1c", 0.5, 0, 0.5007], ["Am", "1b", 0, 0.5, 0.0062], ["O", "1a", 0, 0, 0.5019], ["O", "2g", 0, 0.3782, 0.5052], ["O", "2h", 0.5, 0.1567, 0.4999], ["O", "2h", 0.5, 0.375, 0.0019]], "relaxed_in": "r²SCAN+U (U = 3 eV on Cu and 2.3 eV on Co)", "starting_structure": "a guess, made by putting other elements into another crystal's structure, with its cell estimated from like compounds, by learned potentials and a fit to DFT's volumes"}, "values": {"magnetic_order": "antiferromagnetic", "kind_of_order_is_decided_in_this_method": false, "net_moment_μB_per_formula_unit": 0.0, "site_moments_μB": {"Cu": [0.61, -0.61], "Co": [2.02, -2.02], "Am": [5.23, -5.23], "O4": [0.06, -0.06], "O2": [0.12, -0.12], "O3": [0.05, -0.05]}, "with_spin_orbit": {"sizes_of_spin_moments_μB": {"Cu": 0.6, "Co": 2.03, "Am": 5.0}}, "without_it_on_the_same_k_points": {"sizes_of_spin_moments_μB": {"Cu": 0.61, "Co": 2.02, "Am": 5.23}}, "list_of_orders": [{"order": "the ground state's order (spins opposed in all of the Co–Co pairs at 3.85 Å, none at 3.95 Å and half of the Am–Co pairs at 6.45 Å)", "energy_meV_per_magnetic_atom": -20}, {"order": "spins opposed in all of the Co–Co pairs at 3.85 Å, all at 3.95 Å and half of the Am–Co pairs at 6.45 Å", "energy_meV_per_magnetic_atom": -4.3}, {"order": "parallel spins on Co and Am with Cu opposed", "energy_meV_per_magnetic_atom": 0}, {"order": "Am opposed to Co (spins opposed in none of the Co–Co pairs at 3.85 Å, none at 3.95 Å and all of the Am–Co pairs at 6.45 Å)", "energy_meV_per_magnetic_atom": 4.0}]}, "ground_state": {"method": "r²SCAN+U", "program": "dft", "energy_above_hull_meV_per_atom": 58}, "notes_on_the_results": {"notes": ["By their coarse meshes of k-points, the list's energies can be several meV off.", "The crystal's structure is within 0.1 Å of space group Pmmm.", "The crystal's relaxation began in space group Pmmm with 13 atoms in the primitive cell, and didn't keep that symmetry.", "The magnetic order is undecided, since the lowest states are too close to rank with confidence. One of them has a net moment of 0.3 μB per formula unit, and the values are for another. Spins are opposed in all of the Am–Cu pairs at 3.23 Å and in none at 3.27 Å. The pairs that O bridges at over 140° are Cu–O–Cu at 3.87 Å (164°) and 3.92 Å (162°), half opposed; Co–O–Co at 3.92 Å (180°), all parallel; and Co–O–Cu at 4.12 Å (180°), all opposed.", "This is the lowest state found from 18 collinear starts. The list's distances and energies, per Cu or Co or Am atom, are from rougher runs with fewer k-points, on the structure relaxed from parallel spins. With the two compared states relaxed and with the full k-points, this state lies 22 meV per Cu or Co or Am atom below the state whose large Co and Am spins are parallel. The list leaves out further states, from +10.0 up.", "The electrons with a U may settle in several states, and this is the lowest that a search found in this cell. The orbitals with a U have less symmetry than the starting structure, and the atoms were free to follow. A run that starts from free atoms' orbitals, with high parallel spins, ends instead in another metallic state. Before DFT's relaxation, which may have begun from a structure that a learned potential had relaxed, that lies 10 meV per atom above the lowest state that a search of the orbitals finds.", "The crystal comes out as a metal with its U, which suits insulators: a U favours moments, and an order of charges or orbitals that would open a gap can be missed.", "Spin–orbit coupling takes the ground state's density of states at the Fermi level from 0.12 to 0.19 per eV per atom."]}}